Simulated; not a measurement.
{"material": "amorphous Si₅₂Al₄₈ oxynitride with 20% N", "nominal_atomic_percent": {"Al": 18.46, "N": 12.31, "O": 49.23, "Si": 20.0}, "how_its_cells_were_made": "The learned potential PET-MAD-S 1.6 cooled 6 melts of about 98 atoms (starting temperature 3900 to 4300 K) at 85 to 95 K/ps, with its pressure corrected to DFT's, to 45% of their starting temperature, and then to 300 K in a few ps. VASP, in r²SCAN+rVV10 without spin, then relaxed each glass's atoms and volume at 0 K. Springs kept the hot anions from pairing. So fast a quench leaves more disorder than a real glass has, and the composition may really crystallise or unmix.", "cell": "Number 6 of 6. One cell's values scatter about the glass's.", "atoms_in_the_cell": {"Al": 18, "N": 12, "O": 47, "Si": 19}, "structure": {"method": "A learned potential's quench, last relaxed in r²SCAN+rVV10 by our DFT code.", "cubic_cell_side_angstrom": 10.506, "positions_angstrom": {"Al": [[8.18, 7.82, 7.58], [4.28, 2.51, 3.85], [1.98, 8.55, 5.98], [2.5, 5.43, 3.54], [1.03, 2.71, 3.49], [10.44, 6.36, 7.77], [8.03, 0.21, 5.96], [8.87, 10.46, 8.81], [9.91, 3.53, 8.68], [6.37, 2.23, 8.23], [3.2, 6.17, 0.14], [2.34, 0.96, 5.66], [8.5, 5.06, 10.26], [2.16, 4.4, 8.82], [9.6, 7.85, 4.83], [5.53, 1.36, 5.81], [5.56, 5.54, 7.24], [5.26, 4.28, 9.87]], "N": [[5.64, 5.59, 5.39], [9.04, 5.53, 1.34], [2.37, 2.56, 6.68], [3.63, 7.56, 5.87], [2.8, 3.57, 3.27], [2.11, 10.11, 6.81], [3.77, 6.76, 3.35], [9.16, 9.61, 10.44], [0.23, 3.41, 4.99], [6.63, 6.94, 7.99], [9.2, 6.85, 3.39], [0.69, 8.72, 4.68]], "O": [[3.58, 3.34, 9.07], [0.86, 3.29, 9.67], [8.01, 3.93, 5.5], [3.64, 5.33, 7.51], [0.91, 4.62, 7.47], [4.81, 2.38, 2.21], [3.99, 4.55, 0.81], [2.21, 5.18, 5.38], [8.33, 9.14, 4.91], [1.15, 5.83, 2.55], [2.54, 2.29, 0.85], [7.01, 1.51, 6.77], [10.24, 10.19, 2.49], [1.41, 0.94, 4.06], [9.33, 7.03, 6.44], [9.43, 5.23, 8.78], [5.68, 2.98, 4.83], [0.22, 1.06, 0.33], [9.04, 1.35, 5.12], [7.24, 9.37, 2.48], [6.39, 8.18, 10.5], [1.85, 5.8, 9.69], [6.13, 2.7, 10.27], [9.66, 7.68, 8.81], [4.76, 1.55, 7.58], [9.4, 2.78, 7.29], [3.97, 1.15, 4.93], [7.6, 1.16, 9.2], [6.78, 5.42, 10.26], [4.67, 6.18, 9.63], [7.15, 4.69, 3.23], [8.14, 9.6, 7.44], [10.39, 0.47, 8.17], [5.97, 4.01, 8.12], [1.46, 7.09, 7.07], [4.84, 8.89, 2.05], [5.92, 8.12, 4.49], [2.44, 0.99, 8.96], [2.41, 9.36, 2.8], [0.31, 2.99, 1.95], [8.25, 1.28, 1.29], [2.95, 7.62, 0.93], [0.18, 7.62, 0.92], [1.23, 9.12, 9.39], [6.66, 6.86, 2.15], [8.68, 3.27, 10.08], [6.46, 0.13, 4.86]], "Si": [[1.01, 9.86, 3.48], [10.39, 8.48, 10.09], [3.54, 3.22, 1.68], [7.96, 5.97, 2.59], [4.79, 6.98, 4.73], [6.93, 9.29, 4.08], [6.17, 6.85, 9.59], [0.96, 2.44, 0.59], [3.42, 8.14, 2.34], [10.27, 6.48, 2.05], [3.28, 2.06, 8.08], [1.41, 3.83, 6.09], [9.24, 2.84, 5.69], [6.65, 4.35, 4.74], [6.29, 8.34, 1.62], [7.63, 2.09, 0.05], [2.81, 6.29, 6.55], [9.55, 0.23, 1.12], [1.39, 10.38, 8.33]]}}, "density": {"method": "The volume that VASP's r²SCAN+rVV10 gave after the learned potential's quench.", "known_error": "It was 4% from the measured density (root mean square) in 45 oxide glasses and dense films.", "g_per_cm3": 2.78}, "thermal_conductivity": {"method": "Calculated by the harmonic theory of Allen and Feldman, in r²SCAN+rVV10 without spin, by our plane-wave PAW DFT code. That relaxed the cell's atoms again at its volume, to 0.003 eV/Å, and found its force constants by perturbation theory, at 500 eV and Γ. They were interpolated to 4×4×4 wavevectors, with the long-ranged forces of the Born charges. A mode's diffusivity sums its couplings to the others by the heat flux, and we gave that sum's delta function a Gaussian's standard deviation of 1.7 meV, which is four spacings of the lower half of the modes. The modes have Bose–Einstein statistics, and the structure is frozen at every temperature. Anharmonicity, the long free paths of sound waves, any electrons' heat and a film's interfaces are left out.", "known_error": "It usually reads low, and it failed its check on films. For about 55 bulk oxide glasses at room temperature, it gave a median 0.8 of the measured value, and 0.65 to 1.1 for eight in ten. About a quarter of those were measured as diffusivities, which we multiplied by our own heat capacities. For 19 oxide and nitride films the median was 0.8 too, but that range was 0.5 to 1.6, and it predicted the changes between one laboratory's films no better than assuming none. In–Zn and In–Ga–Zn oxides read 0.45 to 0.75, and no oxide of Hf or Zr could be checked. Other temperatures are nearly unchecked, and the cold values can be much lower still, as Si₃N₄'s was at 100 K.", "at_300_k_w_per_m_k": 1.13, "along_x_y_and_z_at_300_k_w_per_m_k": [1.12, 1.06, 1.21], "by_temperature_w_per_m_k": {"100 K": 0.461, "150 K": 0.709, "200 K": 0.893, "250 K": 1.03, "300 K": 1.13, "400 K": 1.26, "500 K": 1.35, "600 K": 1.4}}, "dielectric_response": {"method": "Perturbation theory in r²SCAN+rVV10 by our DFT code, on a shifted 2×2×2 mesh, with the ions' part from the harmonic modes at Γ. One soft mode can dominate that part in a cell.", "known_error": "These weren't themselves checked against measurements. In 356 oxide cells both constants were a median 2% above those of a method in VASP, whose static constant erred by about 25% against measured oxides. That one was 1.6 to 1.8 times too high for five of nine films with much La or Zr, and only 0.4 to 0.6 of the four highest measured constants, those of Nb₂O₅, SrTa₂O₆, LaLuO₃ and a bismuth borate.", "electronic_dielectric_constant": 2.77, "static_dielectric_constant": 6.71, "mean_born_charges_e": {"Al": 2.72, "N": -2.07, "O": -1.79, "Si": 3.15}}, "run_times": ["r²SCAN+rVV10 relaxation, perturbation theory with a field and Allen–Feldman sums in our DFT code (96 atoms): 342 s on 16 vCPUs (AMD EPYC)."]}